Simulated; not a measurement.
{"subject": "Segregation of Si in place of Ti to the coincidence interface of C54 TiSi2(001) with N-terminated wurtzite AlN(000-1)", "series": ["Guests in place of Ti at the coincidence interface of C54 TiSi2(001) with N-terminated wurtzite AlN(000-1), in which the guest changes", "Si in place of Ti at the interfaces of TiSi2 (C54), in which the other material or the faces that meet changes"], "method": "Plane-wave PAW r²SCAN, at a cutoff of 510 eV, with no spin–orbit coupling, zero-point energy or entropy. The periodic cell has 153 sites and one guest for every 0.79 nm² of the interface, 9.5 Å from its images. Its size is fixed, and its second interface, whose atoms are held, is 15.0 Å away across the TiSi2. The learned potential PET-MAD proposed forms at the interface from 37 starts. r²SCAN relaxed 6 of those forms, mostly the likeliest to be lowest. The perfect crystal, in a cell of 96 sites, was searched likewise. A guest beside a vacancy wasn't tried, and a large one may lie lower there. Nor was it tried on the sites of the AlN or inside that, where it may lie lower. Relaxations ran to 0.015 eV/Å, looser than the program's default, on 6 k-points with a Gaussian smearing of 0.25 eV. Each energy is a single point on 28 k-points, at a smearing of 0.15 eV, with a search for lower electronic states, extrapolated to no smearing. In those the program solves a few k-points and interpolates to the rest, which isn't its default, and the search's trials take a coarser mesh. The other cells' meshes are about as dense. The other methods are such single points on r²SCAN's lowest structures, scaled to their own volume of TiSi2: PBEsol (480 eV, lengths × 0.996) and RPBE (480 eV, lengths × 1.0114). Neighbours are an element's atoms up to 1.25 times as far as its nearest. A segregation energy is a form's energy less that of the guest's lowest form in the perfect crystal, so a negative one means that the interface binds it. Whether the guest would dissolve or precipitate isn't tested.", "known_errors": "In our tests on 6 cases at interfaces, twice the area moved the lowest segregation energy by 0.04 eV on average (8% of the mean size, and at most 0.11 eV), and the change in the work of separation by 0.07 eV on average (8% of the mean size, and at most 0.18 eV). Harder searches on other potentials found a form over 0.05 eV lower, in the bulk or at the interface, in none of 20 random cases, and on the faces in 4 of 20. None of those tests had a compound wire or SiO2. ", "lab_check": "Too few measurements could be compared to pass or fail our segregation energies at interfaces. Against the only one, a loosely measured enthalpy at Al's interface with Al₂O₃, r²SCAN bound the guest too weakly, by 57% of the measured size.", "clean_interface": {"method": "r²SCAN", "surface_cells_of_wire_and_partner": [4, 9], "angle_between_their_shortest_lattice_vectors_deg": 0.1, "wire_strain_percent": 0, "partner_principal_strains_percent": [2.5, 1.9], "wire_thickness_A": 15.0, "partner_thickness_A": 10.2, "wire_atoms_in_a_full_layer": 12, "wire_atoms_added_at_the_interface": -3, "wires_outer_layers": [{"atoms": 9, "spacing_from_the_partners_first_layer_A": 1.87}], "pairs_across_the_interface": {"Si-Al": {"shortest_A": 2.66, "within_2.78_A": {"pairs_per_nm2": 6.4, "mean_A": 2.73}}, "Si-N": {"shortest_A": 1.81, "within_2.18_A": {"pairs_per_nm2": 7.6, "mean_A": 1.86}}, "Ti-Al": {"shortest_A": 2.98, "within_3.37_A": {"pairs_per_nm2": 11.4, "mean_A": 3.1}}, "Ti-N": {"shortest_A": 2.06, "within_2.77_A": {"pairs_per_nm2": 3.8, "mean_A": 2.1}}}, "work_of_separation_J_m2": 3.67, "parted_face": "The faces keep the interface's own arrangement or number of atoms, so they aren't both perfect.", "work_of_adhesion_against_a_perfect_face_J_m2": 3.33, "work_of_parting_one_layer_within_the_wire_J_m2": 2.98, "found_by": "learned potentials' searches over translations and the number of the wire's formula units, with the lowest forms relaxed in r²SCAN. The orientation and termination were chosen, and the interface was kept sharp.", "antisites": "Unlike atoms of the wire have changed places beside the clean interface, so some may lie on the other element's sites. Sites here are named by their atoms in the clean cell. So a guest or vacancy in such an atom's place is really on the other sublattice, and its binding includes that antisite's removal, while the other element in its place restores the crystal's order."}, "in_the_perfect_crystal": [{"form": "in place of Ti", "r²SCAN": {"site_without_the_guest": {"neighbours": "10 Si at a mean 2.67 Å and 4 Ti at a mean 3.19 Å", "Voronoi_volume_A3": 14.0}, "guest_off_that_site_A": 0.53, "guest_to_neighbours_A": {"Si": [2.45, 2.5, 2.5, 2.65, 2.67, 2.7, 2.74], "Ti": [2.82, 2.85]}, "guest_Voronoi_volume_A3": 14.7, "largest_move_of_the_host_A": 0.26, "guest_Bader_charge_e": -0.05}}], "at_the_interface": [{"form": "in place of Ti, 1.0 Å from the plane", "such_places_per_nm2": 1.27, "r²SCAN": {"site_without_the_guest": {"neighbours": "1 N at a mean 2.11 Å, 6 Si at a mean 2.66 Å and 3 Ti at a mean 3.11 Å", "Voronoi_volume_A3": 14.4}, "guest_to_neighbours_A": {"N": [1.86], "Si": [2.46, 2.46, 2.48, 2.91, 2.93]}, "guest_Voronoi_volume_A3": 14.0, "largest_move_of_the_host_A": 0.25, "guest_Bader_charge_e": 0.42, "segregation_energy_eV": -2.97}}, {"form": "in place of Ti, 1.0 Å from the plane (the tightest site)", "such_places_per_nm2": 1.27, "r²SCAN": {"site_without_the_guest": {"neighbours": "1 N at a mean 2.06 Å and 6 Si at a mean 2.72 Å", "Voronoi_volume_A3": 14.4}, "guest_to_neighbours_A": {"N": [1.9], "Si": [2.59, 2.61, 2.61, 2.62]}, "guest_Voronoi_volume_A3": 14.4, "largest_move_of_the_host_A": 0.68, "guest_Bader_charge_e": 0.24, "segregation_energy_eV": -2.92}}, {"form": "in place of Ti, 1.0 Å from the plane", "such_places_per_nm2": 1.27, "r²SCAN": {"site_without_the_guest": {"neighbours": "1 N at a mean 2.12 Å, 6 Si at a mean 2.67 Å and 4 Ti at a mean 3.24 Å", "Voronoi_volume_A3": 14.7}, "guest_to_neighbours_A": {"N": [1.87], "Si": [2.46, 2.47, 2.48, 2.9, 2.94]}, "guest_Voronoi_volume_A3": 14.2, "largest_move_of_the_host_A": 0.26, "guest_Bader_charge_e": 0.44, "segregation_energy_eV": -2.86}}, {"form": "off its site, 1.9 Å from the plane, with one Ti site left empty 2.4 Å away", "such_places_per_nm2": 1.27, "r²SCAN": {"site_without_the_guest": {"neighbours": "9 Si at a mean 2.69 Å and 4 Ti at a mean 3.26 Å", "Voronoi_volume_A3": 14.9}, "guest_off_that_site_A": 2.35, "guest_to_neighbours_A": {"Si": [2.3, 2.3, 2.32, 2.33], "Ti": [2.93]}, "guest_Voronoi_volume_A3": 16.5, "largest_move_of_the_host_A": 1.3, "guest_Bader_charge_e": -0.07, "segregation_energy_eV": -2.05}}, {"form": "off its site, 1.9 Å from the plane, with one Ti site (the roomiest) left empty 2.4 Å away", "such_places_per_nm2": 1.27, "r²SCAN": {"site_without_the_guest": {"neighbours": "9 Si at a mean 2.69 Å and 4 Ti at a mean 3.26 Å", "Voronoi_volume_A3": 14.9}, "guest_off_that_site_A": 2.36, "guest_to_neighbours_A": {"Si": [2.3, 2.31, 2.32, 2.33], "Ti": [2.92]}, "guest_Voronoi_volume_A3": 16.3, "largest_move_of_the_host_A": 1.31, "guest_Bader_charge_e": -0.09, "segregation_energy_eV": -1.9}}, {"form": "in place of Ti, 3.0 Å from the plane", "such_places_per_nm2": 1.27, "r²SCAN": {"site_without_the_guest": {"neighbours": "10 Si at a mean 2.72 Å and 3 Ti at a mean 3.10 Å", "Voronoi_volume_A3": 14.9}, "guest_off_that_site_A": 0.39, "guest_to_neighbours_A": {"Si": [2.41, 2.49, 2.7, 2.72, 2.73, 2.8], "Ti": [2.78, 2.89, 3.05]}, "guest_Voronoi_volume_A3": 15.8, "largest_move_of_the_host_A": 0.8, "guest_Bader_charge_e": -0.26, "segregation_energy_eV": -1.87}}], "lowest_form": {"segregation_energy_eV": {"r²SCAN": -2.97, "PBEsol": -2.82, "RPBE": -2.73}, "agreement": "The methods agree on the sign. In r²SCAN, PBEsol and RPBE the interface binds the guest. They span 0.24 eV, or 8% of the largest."}, "cohesion": {"method": "The cell is parted between its two materials by 13 Å of vacuum, with a dipole correction, and relaxed. The change in the work of separation is the guest's energy on the faces less that in its lowest form at the interface (Rice and Wang's measure), so a positive one strengthens it and a negative one embrittles it. This is ideal brittle parting, with no plasticity, and it matters only as far as the guest gathers there. r²SCAN relaxed 5 of the potential's forms on the faces. The two materials stay joined at the cell's second interface.", "lab_check": "This sort missed its lab check, of the sign of a guest's effect on adhesion. With the guest in the lowest form that counted on either face, r²SCAN (in some cases r²SCAN+rVV10) had the right sign in 12 of 13 cases where it lowers a measured adhesion, and in 6 of 11 where it raises one (3 of 11 before we found values on oxides' faces unsound, and stopped counting them). With the guest kept on the wire's face those were 9 of 13 and 9 of 11. Most of the measurements are loose, and a bare face can be far more reactive than a real one.", "doubts": ["Some of these results are doubtful; see the notes after them."], "with_the_guest_on_the_face_of_the_wire": {"form": "0.8 Å beneath the outermost plane of the face of TiSi2, though open to the vacuum, with one Ti site left empty 1.7 Å away", "r²SCAN": {"site_without_the_guest": {"neighbours": "6 Si at a mean 2.55 Å and 3 Ti at a mean 3.07 Å"}, "guest_off_that_site_A": 1.74, "guest_to_neighbours_A": {"Si": [2.44, 2.49, 2.64], "Ti": [2.52, 2.61]}, "largest_move_of_the_host_A": 2.42, "guest_Bader_charge_e": -0.39, "change_in_work_function_eV": 0.01, "segregation_energy_eV": -4.45}, "change_in_work_of_separation_eV_per_guest": {"r²SCAN": -1.48, "PBEsol": -1.32, "RPBE": -1.38}}, "with_the_guest_on_the_face_of_the_other_material": {"form": "0.8 Å beyond the outermost plane of the face of AlN, with one Ti site left empty on the other face", "r²SCAN": {"site_without_the_guest": {"neighbours": "6 Si at a mean 2.61 Å and 4 Ti at a mean 2.96 Å"}, "guest_to_neighbours_A": {"N": [1.71, 1.71, 1.71]}, "largest_move_of_the_host_A": 1.96, "guest_Bader_charge_e": 2.8, "change_in_work_function_eV": -0.14}}, "notes_on_the_results": {"doubts": ["A form that counts on the faces moves three or more of the host's atoms by over 0.6 Å in this narrow cell, so its energy may depend on the coverage. ", "Relaxed again without the guest, the host of the form on the AlN ends in another form, 0.18 eV below the clean parted cell in r²SCAN. The guest's energies there count from that host. If it takes that form only once the guest has gone, they're too high by as much.", "In r²SCAN, PBEsol and RPBE, on the faces, the cell without the guest is magnetic, and the guest can change its moments.", "The clean TiSi2 parts more easily within itself, so this isn't where the joint would break, and its own atoms may also gain by staying on the other face.", "So its faces are metastable, and the value of a guest that disturbs them is unsure by up to about 1.1 eV."]}}, "structure": {"about": "The lowest form at the interface, relaxed in r²SCAN, in Å, from the guest outwards. The interface is normal to z.", "cell": [[9.515, 0.0, 0.0], [4.715, 8.265, 0.0], [1.303, 1.547, 25.13]], "atoms": "Si 0.00 0.00 0.00; N -0.22 -0.37 1.81; Si -1.64 1.83 0.00; Si -1.02 -0.43 -2.20; Si 2.47 0.13 -0.16; Ti 1.27 2.46 -0.17; Al -0.24 1.48 2.39; Ti 1.29 -1.58 -2.00; Si 1.27 1.18 -2.34; Si -2.92 -0.25 -0.07; Al 1.36 -1.28 2.30; Al -1.83 -1.24 2.36; Si 0.73 -3.24 -0.05; N 2.90 -0.31 1.64; N 1.29 2.42 1.92; N -1.86 2.36 1.75; Ti -0.94 2.70 -2.19; N 1.31 -3.11 1.72; Ti -2.01 -3.26 -0.17; N -3.42 -0.31 1.70; Si -0.97 -3.02 -2.34; Al 2.86 1.50 2.34; N -1.88 -3.03 1.92; Si -3.52 1.24 -2.06; Si 3.74 -0.36 -2.14; Ti -3.41 -1.66 -2.13; Si 0.17 -0.97 -4.31; Al -3.47 1.50 2.33; N -0.29 1.49 4.26; N 1.34 -1.25 4.20; Al -0.31 -3.96 2.37; Si 0.13 1.84 -4.36; Si 1.45 3.93 -2.25; N -1.85 -1.21 4.24; Ti -2.23 0.44 -4.26; Al -0.25 -0.33 4.82; Ti 3.65 2.43 -2.19; Al 1.27 4.26 2.30; Ti 2.56 0.43 -4.33; Al -1.89 4.24 2.23; Si 4.24 2.94 0.10; N 2.89 1.49 4.23; Si -2.19 -2.31 -4.36; N 4.47 2.44 1.83; Si 2.57 -2.26 -4.30; Al 1.30 2.43 4.78; Al 2.91 -0.33 4.80; Al -5.04 -1.26 2.18; N -3.46 1.51 4.21; Al -1.87 2.43 4.77; Si -4.56 -3.45 -0.19; Ti 0.24 -3.72 -4.35; Si -2.28 3.15 -4.32; Al 1.34 -3.07 4.77; Al -3.46 -0.33 4.77; Al -1.87 -3.06 4.75; Si 2.54 3.19 -4.36; N 1.26 4.27 4.23; N -5.06 -3.09 1.63; N -1.89 4.25 4.15; Si -4.62 -0.96 -4.32; Ti 0.16 0.43 -6.45; N -5.04 -1.24 4.12; N -0.25 -0.31 6.73; Si 4.98 1.83 -4.34; Si -5.83 -2.88 -2.15; Si 0.21 -2.32 -6.46; Si -2.26 -0.95 -6.45; Al 4.46 2.43 4.78; Si 2.52 -0.97 -6.45; Si -2.20 1.82 -6.45; Si 2.56 1.81 -6.48; Si 0.12 3.19 -6.47; N 1.30 2.44 6.71; Ti -4.60 -3.67 -4.31; N 2.90 -0.31 6.72; N -1.86 2.44 6.66; N 1.34 -3.05 6.66; Al -0.28 1.53 7.30; N 4.46 4.27 4.25; N -3.46 -0.32 6.66; Al 1.33 -1.24 7.32; N -1.86 -3.05 6.65; Al -5.03 -3.07 4.75; Al -1.86 -1.23 7.24; Si 6.23 3.89 -2.09; Ti -2.19 -3.71 -6.49; Ti -4.60 0.43 -6.48; Al 2.89 1.53 7.30; Al -3.46 1.52 7.19; Si -4.55 -2.29 -6.46; N 4.46 2.43 6.67; Al 1.29 4.29 7.22; Al -1.88 4.28 7.19; Si 1.37 -0.24 -8.55; Si 4.87 3.15 -6.48; Si -1.08 1.09 -8.59; Ti -1.02 -1.66 -8.57; N -5.02 -3.05 6.64; Al -5.03 -1.23 7.28; Ti 1.32 2.49 -8.59; Si 1.33 -3.09 -8.56; Si -3.37 -0.24 -8.63; N -0.29 1.54 9.26; N -1.87 -1.23 9.14; N 1.31 -1.24 9.27; Si 3.68 1.11 -8.64; Al 4.45 4.29 7.16; Ti -3.42 2.47 -8.61; Si -0.97 -4.43 -8.63; Si -3.44 -3.04 -8.60; N -3.46 1.52 9.05; Al -0.31 -0.32 9.81; N 2.90 1.55 9.25; N 1.29 4.31 9.12; Ti -6.95 -3.71 -6.44; N -1.88 4.29 9.05; Al 1.30 2.51 9.79; Al -1.95 2.50 9.70; Al 2.93 -0.31 9.84; Al 1.34 -3.17 9.68; Al -1.81 -3.07 9.66; Al -3.43 -0.28 9.71; Ti -5.79 -1.64 -8.60; N -5.03 -1.23 9.18; Si -1.03 -0.27 -10.70; Ti 1.35 -1.66 -10.61; Si 1.31 1.08 -10.70; N 4.45 4.30 9.03; Al 4.57 2.51 9.68; Ti -1.05 2.48 -10.75; Si -1.06 -3.05 -10.71; Si -5.74 -4.39 -8.59; Al -5.03 -3.09 9.70; Si 3.78 -0.26 -10.75; Si -3.49 1.08 -10.80; Ti -3.42 -1.66 -10.76; Si 1.41 -4.39 -10.75; Ti 3.71 2.47 -10.86; Si -3.35 -4.39 -10.74; Si -0.78 -0.72 12.28; Ti -0.89 1.92 12.25; Si 1.50 0.54 12.42; Ti 1.45 -2.14 12.30; Si -5.83 -3.05 -10.72; Si -3.39 0.47 12.17; Si 1.43 3.19 12.28; Si 3.73 -0.75 12.31; Ti -3.32 -2.17 12.31; Ti 3.78 1.93 12.30; Si -0.89 4.75 12.17; Si 3.62 4.73 12.18; Si 6.14 3.36 11.88"}, "run_times": ["relaxations with the learned potential PET-MAD, which propose the guest's sites, 3 runs (96 to 153 atoms): 85 to 302 s each on 16 vCPUs (AMD EPYC, Intel Xeon).", "r²SCAN relaxation, 14 runs (96 to 153 atoms): 71 to 767 s each on 8 vCPUs (AMD EPYC, Intel Xeon).", "r²SCAN single point, with a search for lower electronic states, in the DFT code, 2 runs (96 atoms): 318 to 436 s each on 8 vCPUs (AMD EPYC).", "PBEsol stresses of the perfect crystal, for its lattice, in the DFT code (6 atoms): 76 s on 16 vCPUs (AMD EPYC).", "PBEsol single point, with a search for lower electronic states, in the DFT code, 2 runs (96 atoms): 182 to 212 s each on 8 vCPUs (AMD EPYC).", "RPBE stresses of the perfect crystal, for its lattice, in the DFT code (6 atoms): 59 s on 16 vCPUs (AMD EPYC).", "RPBE single point, with a search for lower electronic states, in the DFT code, 2 runs (96 atoms): 148 to 231 s each on 8 vCPUs (AMD EPYC).", "r²SCAN single point, with a search for lower electronic states, in the DFT code, 6 runs (153 atoms): 48 to 235 s each on one H100.", "r²SCAN single point, with a search for lower electronic states, in the DFT code, 6 runs (153 atoms): 439 to 1,032 s each on 16 vCPUs (AMD EPYC, Intel Xeon).", "PBEsol single point, with a search for lower electronic states, in the DFT code (153 atoms): 530 s on 16 vCPUs (Intel Xeon).", "PBEsol single point, with a search for lower electronic states, in the DFT code, 5 runs (153 atoms): 33 to 106 s each on one H100.", "RPBE single point, with a search for lower electronic states, in the DFT code (153 atoms): 305 s on 16 vCPUs (Intel Xeon).", "RPBE single point, with a search for lower electronic states, in the DFT code, 5 runs (153 atoms): 29 to 81 s each on one H100.", "r²SCAN relaxation, 8 runs (153 atoms): 28 to 77 s each on one H100.", "r²SCAN relaxation, 4 runs (153 atoms): 1,768 to 7,324 s each on 16 vCPUs (AMD EPYC, Intel Xeon)."]}